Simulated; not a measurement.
{"formula": "TiSiAs", "space_group": "P4/nmm", "property": "Bader charges", "method": {"name": "r²SCAN, with Bader's analysis of the density", "program": "our DFT code", "known_error": "In our tests on over 100 crystals, our DFT code's and VASP's mean charges of an element differed by 0.01 e in the median, and by about 0.3 e at most, in perchlorates, where our DFT code's match a calculation with all the electrons."}, "notes": ["A Bader charge is not an oxidation state: in a salt it's usually smaller, and in an alloy it also counts how the atoms share the space.", "Our own script averages the atoms' charges, and gives any maximum of the density on a bond between two like atoms of a non-metal or metalloid to those atoms.", "Electrons between the atoms, as in an electride, count as an atom's unless the density has a maximum there."], "values": {"mean_charges_e": {"Ti": 1.4, "Si": -0.52, "As": -0.88}, "mean_basin_volumes_Å3": {"Ti": 9.8, "Si": 16.5, "As": 20.8}}, "structure": {"origin_choice": 2, "cell": {"a": 3.465, "c": 7.85}, "sites": [["Ti", "2c", 0.25, 0.25, 0.2607], ["Si", "2a", 0.75, 0.25, 0], ["As", "2c", 0.25, 0.25, 0.6158]], "relaxed_in": "r²SCAN", "starting_structure": "a calculated one from the Alexandria database"}, "ground_state": {"method": "r²SCAN", "program": "our DFT code", "energy_above_hull_meV_per_atom": 50, "magnetic_order": "none"}, "run_times": {"this_property": ["Our DFT code, r²SCAN single point with Bader charges (6 atoms, 968 k-points): 13 s on 4 vCPUs (AMD EPYC)."]}}